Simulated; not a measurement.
{"formula": "Cs3PaNp2Se6", "space_group": "C2/m", "property": "Mössbauer parameters", "of": {"nucleus": "237Np"}, "method": {"name": "r²SCAN+rVV10", "program": "dft", "known_error": "In our tests its isomer shifts missed 6 measured ones by 6 mm/s on average, of a range of 92."}, "notes": ["The parameters are for atoms at rest. They are calculated with harder PAW data than usual. Velocities are for the γ ray of 59.54 keV.", "The isomer shift is against NpAl₂, from the density at the nucleus by a straight line that is fitted to the measured shifts of 6 sites. So few sites, of which only one is in a metal, make the known error itself unsure. The one of Np(VI) was missed by 16 mm/s when it was left out of the fit. We haven't compared this nucleus's calculated couplings with measured ones.", "Spin–orbit coupling is left out, which can move the gradients at and beside Pa and Np. In our tests it moved some heavy elements' by next to nothing, and Bi's in Bi₂Se₃ by over half.", "The remaining notes are on the crystal's structure and ground state.", "Few compounds of Pa have been made, so a missing competing phase is likelier than usual.", "A partly filled 5f shell has several states in r²SCAN, and a calculation can end in one that is up to 0.1 eV per atom above the lowest, with another gap and another ranking of the magnetic orders.", "The ground state's moments on protactinium and neptunium are the spins alone, without the orbital moments that spin–orbit coupling brings. The real moments on protactinium and neptunium, and their order, may be quite different, or they may vanish.", "r²SCAN puts the filled 5f levels of protactinium and neptunium too high and the empty ones too low, which can close a gap.", "r²SCAN+rVV10 can give a metal moments that are too large, or that the real one lacks, and can choose the wrong order."], "caution": "Some of these results are doubtful; see the notes after them.", "values": {"sites": {"Np": {"isomer_shift_mm_per_s": 23, "quadrupole_coupling_mm_per_s": null}}}, "structure": {"cell": {"a": 7.444, "b": 12.879, "c": 8.719, "beta": 106.41}, "sites": [["Cs", "2a", 0, 0, 0], ["Cs", "4g", 0, 0.3317, 0], ["Pa", "2d", 0, 0.5, 0.5], ["Np", "4h", 0, 0.1678, 0.5], ["Se", "4i", 0.2368, 0, 0.6917], ["Se", "8j", 0.2288, 0.3364, 0.6916]], "relaxed_in": "r²SCAN+rVV10", "starting_structure": "a calculated one from the Alexandria database"}, "ground_state": {"method": "r²SCAN+rVV10", "program": "dft", "energy_above_hull_meV_per_atom": 5, "magnetic_order": "antiferromagnetic"}, "notes_on_the_results": {"notes": ["At Np the quadrupole coupling comes out as 20.16 mm/s in size. That isn't given as a value, since a coarser mesh of k-points changes it by 9.54 mm/s.", "No quadrupole coupling is given as a value, since the f shell may be partly filled, and this calculation can't be relied on for which of its orbitals are filled.", "No hyperfine field is given, since at Np it usually comes mostly from the 5f electrons' orbital moment, which needs spin–orbit coupling."]}, "run_times": {"this_property": ["r²SCAN+rVV10 single point with electric field gradients, 2 runs (24 atoms, spin-polarised, 800 eV cutoff): 24 min (147 k-points) and 28 min (252 k-points) on 32 vCPUs (Intel Xeon).", "r²SCAN+rVV10 single point with electric field gradients, with its SCF unconverged (24 atoms, 147 k-points, spin-polarised, 800 eV cutoff): 33 min on 32 vCPUs (Intel Xeon).", "Together these used 45 vCPU-hours."]}}